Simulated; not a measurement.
{"formula": "Rb2ZrTe3", "space_group": "P2_1/c", "property": "spin–orbit splittings at the band edges", "method": {"name": "r²SCAN with spin–orbit coupling", "program": "dft", "known_error": "In our tests on 11 semiconductors with no atom heavier than tellurium, r²SCAN's split-off energies were typically 5% under the measured ones (in Carrier and Wei, arXiv:cond-mat/0403409), while its gaps are usually too narrow, and its spin splittings have had only one test against measurement (Sakano et al., arXiv:1205.3005)."}, "notes": ["The bands, and so the gap, were made self-consistent with spin–orbit coupling, with no atom moved.", "The crystal has an inversion, which with time reversal keeps every level twofold, so no band's spins are split.", "Coordinates of k are in the reciprocal axes of the conventional cell.", "The remaining notes are on the crystal's structure and ground state.", "Without spin–orbit coupling, a narrow gap in r²SCAN+rVV10 of a compound of Sb, Te, Hg or Tl can be too wide as well as too narrow."], "caution": "The crystal's structure or ground state is in some doubt; see the notes after the results.", "values": {"r²SCAN_gap_without_the_coupling_eV": 0.53, "r²SCAN_gap_with_the_coupling_eV": 0.44, "valence_top_at": "near k = (0.21, 0, −0.32)", "conduction_bottom_at": "Γ", "valence_spin_splitting_meV": 0, "valence_spin_splitting_coefficient_α_eV_Å": 0, "conduction_spin_splitting_meV": 0, "conduction_spin_splitting_coefficient_α_eV_Å": 0}, "structure": {"cell": {"a": 9.951, "b": 14.031, "c": 6.978, "beta": 110.76}, "sites": [["Rb", "4e", 0.0955, 0.1289, 0.1327], ["Rb", "4e", 0.346, 0.0578, 0.6897], ["Zr", "4e", 0.2929, 0.7461, 0.3072], ["Te", "4e", 0.0865, 0.647, -0.032], ["Te", "4e", 0.2746, 0.5848, 0.5714], ["Te", "4e", 0.4775, 0.1808, 0.3074]], "relaxed_in": "r²SCAN+rVV10", "starting_structure": "a calculated one from the Materials Project"}, "ground_state": {"method": "r²SCAN+rVV10", "program": "dft", "energy_above_hull_meV_per_atom": 0, "magnetic_order": "none"}, "notes_on_the_results": {"notes": ["Without the coupling, neither edge is a threefold level that lies clear of the other bands, so no split-off energy is given.", "The remaining notes are on the crystal's structure and ground state.", "Learned potentials relaxed some other structures of this formula and put them higher, and DFT didn't calculate them, so one may still be lower."]}, "run_times": {"this_property": ["r²SCAN single point (24 atoms, 12 k-points): 25 s on 4 vCPUs (AMD EPYC).", "r²SCAN single point (24 atoms, 48 k-points): 18 s on 16 vCPUs (AMD EPYC).", "r²SCAN single point with band energies, 2 runs (24 atoms, 40 k-points): 40 s (bands at 40 k-points) and 62 s (bands at 77 k-points) on 16 vCPUs (AMD EPYC).", "r²SCAN+SOC single point with band energies (24 atoms, 20 k-points, with a search for the band edges over many further k-points): 58 s on 16 vCPUs (Intel Xeon).", "Together these used 49 vCPU-minutes."]}}